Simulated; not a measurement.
{"formula": "La2MgPt3Zn4", "space_group": "P-4m2", "property": "Bader charges", "method": {"name": "r²SCAN, with Bader's analysis of the density", "program": "our DFT code", "known_error": "In our tests on over 100 crystals, our DFT code's and VASP's mean charges of an element differed by 0.01 e in the median, and by about 0.3 e at most, in perchlorates, where our DFT code's match a calculation with all the electrons."}, "notes": ["Sites are numbered by element in the order of the structure's list, and are given only where an element's atoms differ by 0.05 e or more.", "A Bader charge is not an oxidation state: in a salt it's usually smaller, and in an alloy it also counts how the atoms share the space.", "Our own script averages the atoms' charges, and gives any maximum of the density on a bond between two like atoms of a non-metal or metalloid to those atoms.", "Electrons between the atoms, as in an electride, count as an atom's unless the density has a maximum there.", "The values leave out spin–orbit coupling."], "structure": {"cell": {"a": 4.098, "c": 11.738}, "sites": [["La", "2g", 0, 0.5, 0.2643], ["Mg", "1a", 0, 0, 0], ["Pt", "1b", 0.5, 0.5, 0], ["Pt", "2g", 0, 0.5, 0.6377], ["Zn", "1c", 0.5, 0.5, 0.5], ["Zn", "1d", 0, 0, 0.5], ["Zn", "2g", 0, 0.5, 0.8592]], "relaxed_in": "r²SCAN", "starting_structure": "a calculated one from the Alexandria database"}, "values": {"mean_charges_e": {"La": 1.59, "Mg": 1.52, "Pt": -1.52, "Zn": -0.04}, "charges_of_unlike_sites_e": {"Pt1": -1.69, "Pt2": -1.43, "Zn1": 0.31, "Zn2": 0.32, "Zn3": -0.38}, "mean_basin_volumes_Å3": {"La": 21.8, "Mg": 6.5, "Pt": 27.0, "Zn": 16.6}}, "ground_state": {"method": "r²SCAN", "program": "our DFT code", "energy_above_hull_meV_per_atom": 54, "magnetic_order": "none"}, "run_times": {"this_property": ["Our DFT code, r²SCAN single point with Bader charges (10 atoms, 432 k-points): 44 s on 4 vCPUs (AMD EPYC)."]}}